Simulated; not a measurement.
{"formula": "C11H19Cl4N3O2Sn", "space_group": "P-1", "property": "electric field gradients and quadrupole couplings", "method": {"name": "r²SCAN+rVV10", "program": "dft", "known_error": "In our tests on 74 crystals, 83 quadrupole couplings of various elements lay typically 10% from the measured ones, and within 25% four times in five, though small ones can be far off."}, "notes": ["The gradients are for atoms at rest. Vzz is the tensor's principal value of largest size. A coupling is the size of eQVzz/h, for the isotope's tabulated quadrupole moment Q (Stone, IAEA, INDC(NDS)-0833, 2021). A site's number counts its element's sites in the structure's order.", "Spin–orbit coupling is left out, which can move the gradients at and beside Sn. In our tests it moved some heavy elements' by next to nothing, and Bi's in Bi₂Se₃ by over half.", "Our tests had no ²H, and no ¹⁴N in a molecule. Where water or a CH₃, NH₃ or NH₄ group turns, a measured coupling is an average, and can be far smaller.", "The remaining notes are on the crystal's structure and ground state.", "In a crystal of molecules, the gap in r²SCAN+rVV10 was typically 35 to 45% narrower than by G₀W₀ in our tests."], "caution": "Some of these results are doubtful; see the notes after them.", "values": {"sites": {"N1": {"Vzz_1e21_V_per_m2": -5.94, "asymmetry": 0.37, "isotope": "14N", "quadrupole_coupling_size_MHz": 2.94, "highest_NQR_line_MHz": 2.48}, "N2": {"Vzz_1e21_V_per_m2": -9.98, "asymmetry": 0.48, "isotope": "14N", "quadrupole_coupling_size_MHz": 4.93, "highest_NQR_line_MHz": 4.28}, "N3": {"Vzz_1e21_V_per_m2": -2.13, "asymmetry": 0.03, "isotope": "14N", "quadrupole_coupling_size_MHz": 1.05, "highest_NQR_line_MHz": 0.798}, "H1": {"Vzz_1e21_V_per_m2": 2.75, "asymmetry": 0.04, "isotope": "2H", "quadrupole_coupling_size_MHz": 0.19, "highest_NQR_line_MHz": 0.145}, "H2": {"Vzz_1e21_V_per_m2": 2.68, "asymmetry": 0.06, "isotope": "2H", "quadrupole_coupling_size_MHz": 0.185, "highest_NQR_line_MHz": 0.142}, "H3": {"Vzz_1e21_V_per_m2": 2.65, "asymmetry": 0.1, "isotope": "2H", "quadrupole_coupling_size_MHz": 0.183, "highest_NQR_line_MHz": 0.142}, "H4": {"Vzz_1e21_V_per_m2": 2.68, "asymmetry": 0.08, "isotope": "2H", "quadrupole_coupling_size_MHz": 0.185, "highest_NQR_line_MHz": 0.142}, "H5": {"Vzz_1e21_V_per_m2": 2.8, "asymmetry": 0.04, "isotope": "2H", "quadrupole_coupling_size_MHz": 0.194, "highest_NQR_line_MHz": 0.147}, "H6": {"Vzz_1e21_V_per_m2": 2.81, "asymmetry": 0.03, "isotope": "2H", "quadrupole_coupling_size_MHz": 0.194, "highest_NQR_line_MHz": 0.147}, "H7": {"Vzz_1e21_V_per_m2": 2.8, "asymmetry": 0.04, "isotope": "2H", "quadrupole_coupling_size_MHz": 0.194, "highest_NQR_line_MHz": 0.147}, "H8": {"Vzz_1e21_V_per_m2": 2.71, "asymmetry": 0.07, "isotope": "2H", "quadrupole_coupling_size_MHz": 0.187, "highest_NQR_line_MHz": 0.144}, "H9": {"Vzz_1e21_V_per_m2": 2.82, "asymmetry": 0.03, "isotope": "2H", "quadrupole_coupling_size_MHz": 0.195, "highest_NQR_line_MHz": 0.148}, "H10": {"Vzz_1e21_V_per_m2": 2.83, "asymmetry": 0.03, "isotope": "2H", "quadrupole_coupling_size_MHz": 0.196, "highest_NQR_line_MHz": 0.148}, "H11": {"Vzz_1e21_V_per_m2": 2.79, "asymmetry": 0.03, "isotope": "2H", "quadrupole_coupling_size_MHz": 0.193, "highest_NQR_line_MHz": 0.146}, "H12": {"Vzz_1e21_V_per_m2": 2.78, "asymmetry": 0.05, "isotope": "2H", "quadrupole_coupling_size_MHz": 0.192, "highest_NQR_line_MHz": 0.146}, "H13": {"Vzz_1e21_V_per_m2": 2.66, "asymmetry": 0.08, "isotope": "2H", "quadrupole_coupling_size_MHz": 0.184, "highest_NQR_line_MHz": 0.142}, "H14": {"Vzz_1e21_V_per_m2": 2.78, "asymmetry": 0.03, "isotope": "2H", "quadrupole_coupling_size_MHz": 0.192, "highest_NQR_line_MHz": 0.145}, "H15": {"Vzz_1e21_V_per_m2": 2.66, "asymmetry": 0.08, "isotope": "2H", "quadrupole_coupling_size_MHz": 0.184, "highest_NQR_line_MHz": 0.141}, "H16": {"Vzz_1e21_V_per_m2": 2.66, "asymmetry": 0.08, "isotope": "2H", "quadrupole_coupling_size_MHz": 0.184, "highest_NQR_line_MHz": 0.141}, "H17": {"Vzz_1e21_V_per_m2": 2.82, "asymmetry": 0.08, "isotope": "2H", "quadrupole_coupling_size_MHz": 0.195, "highest_NQR_line_MHz": 0.15}, "H18": {"Vzz_1e21_V_per_m2": 2.41, "asymmetry": 0.03, "isotope": "2H", "quadrupole_coupling_size_MHz": 0.167, "highest_NQR_line_MHz": 0.126}, "H19": {"Vzz_1e21_V_per_m2": 2.67, "asymmetry": 0.08, "isotope": "2H", "quadrupole_coupling_size_MHz": 0.184, "highest_NQR_line_MHz": 0.142}, "Sn": {"Vzz_1e21_V_per_m2": 2.65, "asymmetry": 0.06}, "C1": {"Vzz_1e21_V_per_m2": 2.37, "asymmetry": 1.0}, "C2": {"Vzz_1e21_V_per_m2": 3.16, "asymmetry": 0.55}, "C3": {"Vzz_1e21_V_per_m2": 3.46, "asymmetry": 0.67}, "C4": {"Vzz_1e21_V_per_m2": 3.96, "asymmetry": 0.24}, "C5": {"Vzz_1e21_V_per_m2": 3.22, "asymmetry": 0.97}, "C6": {"Vzz_1e21_V_per_m2": 0.92, "asymmetry": 0.17}, "C7": {"Vzz_1e21_V_per_m2": 0.97, "asymmetry": 0.13}, "C8": {"Vzz_1e21_V_per_m2": 0.93, "asymmetry": 0.34}, "C9": {"Vzz_1e21_V_per_m2": 3.56, "asymmetry": 0.62}, "C10": {"Vzz_1e21_V_per_m2": 4.11, "asymmetry": 0.15}, "C11": {"Vzz_1e21_V_per_m2": 3.92, "asymmetry": 0.2}, "O1": {"Vzz_1e21_V_per_m2": -15.1, "asymmetry": 0.06, "isotope": "17O", "quadrupole_coupling_size_MHz": 9.37, "highest_NQR_line_MHz": 2.81}, "O2": {"Vzz_1e21_V_per_m2": 10.6, "asymmetry": 0.4, "isotope": "17O", "quadrupole_coupling_size_MHz": 6.59, "highest_NQR_line_MHz": 1.92}, "Cl1": {"Vzz_1e21_V_per_m2": 19.4, "asymmetry": 0.13, "Vzz_axis": "towards a neighbouring Sn", "isotope": "35Cl", "quadrupole_coupling_size_MHz": 38.3, "highest_NQR_line_MHz": 19.2}, "Cl2": {"Vzz_1e21_V_per_m2": 18.0, "asymmetry": 0.07, "Vzz_axis": "towards a neighbouring Sn", "isotope": "35Cl", "quadrupole_coupling_size_MHz": 35.5, "highest_NQR_line_MHz": 17.8}, "Cl3": {"Vzz_1e21_V_per_m2": 16.5, "asymmetry": 0.03, "Vzz_axis": "towards a neighbouring Sn", "isotope": "35Cl", "quadrupole_coupling_size_MHz": 32.6, "highest_NQR_line_MHz": 16.3}, "Cl4": {"Vzz_1e21_V_per_m2": 18.5, "asymmetry": 0.04, "Vzz_axis": "towards a neighbouring Sn", "isotope": "35Cl", "quadrupole_coupling_size_MHz": 36.6, "highest_NQR_line_MHz": 18.3}}}, "structure": {"cell": {"a": 7.262, "b": 9.893, "c": 12.292, "alpha": 87.27, "beta": 80.63, "gamma": 84.7}, "sites": [["N", "2i", 0.0663, 0.2258, 0.1111], ["N", "2i", 0.3317, 0.221, 0.9239], ["N", "2i", 0.4088, 0.7555, 0.2866], ["H", "2i", 0.0993, 0.5613, 0.1961], ["H", "2i", 0.1317, 0.1431, 0.8466], ["H", "2i", 0.1406, 0.7973, 0.245], ["H", "2i", 0.1525, 0.6827, 0.3597], ["H", "2i", 0.1653, 0.8938, 0.4452], ["H", "2i", 0.2135, 0.3125, 0.7054], ["H", "2i", 0.2452, 0.3768, 0.5684], ["H", "2i", 0.2664, 0.2915, 0.1936], ["H", "2i", 0.2711, 0.047, 0.4296], ["H", "2i", 0.303, 0.6207, 0.1169], ["H", "2i", 0.2981, 0.2019, 0.5947], ["H", "2i", 0.3212, 0.5042, 0.2294], ["H", "2i", 0.3237, 0.9554, 0.2463], ["H", "2i", 0.3856, 0.9026, 0.4871], ["H", "2i", 0.4085, 0.6761, 0.4476], ["H", "2i", 0.4597, 0.0656, 0.7049], ["H", "2i", 0.5058, 0.2937, 0.0216], ["H", "2i", 0.4936, 0.7474, 0.2098], ["H", "2i", 0.5011, 0.4385, 0.6582], ["Sn", "2i", 0.1923, 0.7531, 0.7586], ["C", "2i", 0.0266, 0.184, 0.0165], ["C", "2i", 0.167, 0.8591, 0.9823], ["C", "2i", 0.1622, 0.1803, 0.9227], ["C", "2i", 0.2202, 0.7097, 0.2766], ["C", "2i", 0.2367, 0.2614, 0.1151], ["C", "2i", 0.2384, 0.592, 0.2003], ["C", "2i", 0.2997, 0.9372, 0.4246], ["C", "2i", 0.3032, 0.3028, 0.6252], ["C", "2i", 0.3688, 0.2604, 0.0194], ["C", "2i", 0.3971, 0.9048, 0.3096], ["C", "2i", 0.5004, 0.3349, 0.6318], ["O", "2i", 0.208, 0.9024, 0.0661], ["O", "2i", 0.2786, 0.8487, 0.889], ["Cl", "2i", 0.0361, 0.6509, 0.6302], ["Cl", "2i", 0.1047, 0.9778, 0.6901], ["Cl", "2i", 0.2504, 0.5389, 0.8601], ["Cl", "2i", 0.5042, 0.7362, 0.6584]], "relaxed_in": "r²SCAN+rVV10", "starting_structure": "a measured one from the Crystallography Open Database"}, "ground_state": {"method": "r²SCAN+rVV10", "program": "dft", "energy_above_hull_meV_per_atom": 178, "magnetic_order": "none"}, "notes_on_the_results": {"notes": ["By Löwdin's projections, Cl1's p orbital along the axis of Vzz holds 1.61 electrons, and the two across it 1.94 each on average; Cl2's p orbital along the axis of Vzz holds 1.62 electrons, and the two across it 1.94 each on average; Cl4's p orbital along the axis of Vzz holds 1.61 electrons, and the two across it 1.93 each on average. These counts move charge from anions to cations, so they compare only between sites with like neighbours, and to about 0.03 electron. In our tests such counts followed large changes of a gradient, but not always those of about 10%.", "Where the asymmetry is near 1, Vzz's sign and axis say little."]}, "run_times": {"this_property": ["r²SCAN+rVV10 single point with electric field gradients (80 atoms, 60 k-points): 76 s on 16 vCPUs (Intel Xeon).", "r²SCAN+rVV10 single point (80 atoms, 60 k-points): 2.0 min on 16 vCPUs (Intel Xeon).", "Together these used 53 vCPU-minutes."]}}